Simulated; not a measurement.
{"title": "A matched pair for the selective deposition of Ru: Ru(PhEt)(Et-chd), with hexyne as the inhibitor, on Ru(0001) and on SiO₂", "precursor": "Ru(PhEt)(Et-chd) [(1-ethyl-1,4-cyclohexadiene)(ethylbenzene)ruthenium]", "inhibitor": "hexyne [3-hexyne]", "co-reactant": "H₂ [hydrogen]", "series": ["Selective deposition: each precursor, after hexyne [3-hexyne], on two surfaces. The first is bare Ru(0001), and the second is amorphous SiO₂ with 4.1 OH per nm²", "Selective deposition: Ru(PhEt)(Et-chd) [(1-ethyl-1,4-cyclohexadiene)(ethylbenzene)ruthenium], after each inhibitor, on two surfaces. The first is bare Ru(0001), and the second is amorphous SiO₂ with 4.1 OH per nm²"], "method": "Plane-wave PAW DFT, on periodic slabs. Learned potentials quenched any glass and proposed the poses and paths, and r²SCAN+rVV10 refined the lowest, so it gives the structures, bond lengths and charges. The other functionals' energies are single points on those structures, with hybrids only where the slab has a gap. A lower pose or path may exist, and only a few sorts of first reaction were searched. On a layer those were up to three sorts at what is left of the surface, and one attack on the inhibitor.", "known_errors": "Such calculations failed our test of whether they predict a measured selectivity. A kinetic rule, which we fixed beforehand, turned their energies into a call of growth on one surface, on the other, or with no selectivity. It was right for 22 of 50 published cases (44%), where always saying “no selectivity” is right for 25. Of the 25 selective cases it got 6 and had 3 backwards, and it called 9 of the other 25 selective. Where all the functionals agreed it was right for 19 of 38. On 24 further cases it got 11, as does that same guess. This tests the slabs, the energies and that rule together, and says nothing of any one energy's accuracy. The simpler comparisons of rates that are given here weren't tested themselves, and neither they nor the methods' agreement should be read as a forecast of whether or where a film grows. Each surface is one small, ideal patch, which is taken to stay as it is. A rate is that of the most reactive site that was found, however scarce, so a face with few such sites can seem as reactive as one with many. Steps, grain boundaries, dirt, later reactions, the precursor's decomposition in the gas and the growth of nuclei are left out, so a ratio of first steps' rates isn't a film's selectivity. This method's transition states missed our check against measurements: r²SCAN+rVV10 put 18 of 19, mostly of small molecules on silicon and metals, lower against the gas than experiments do, and was off by 0.38 eV on average (76% of their mean size, or 3.7 decades in a rate at 250 °C), and rev-vdW-DF2 by 0.30 eV (59%). A second check judged r²SCAN+rVV10's mean errors by pass marks that we fixed beforehand. Its measurements are mostly of small molecules, and its desorptions mostly of weakly bound ones, near 200 K. The 55 free-energy barriers to desorption from metals were 22% off, mostly too high, which passes, but is no better than guessing one value for all (rev-vdW-DF2 was 30% off, mostly too low, and misses). Without Au and Ag r²SCAN+rVV10's error is 32%, which would miss. The 31 on bare oxides and graphite were 18% off, which passes (rev-vdW-DF2 was 29% off, and misses). The 20 prefactors of desorption were 1.5 decades off, mostly too high, which only just passes, but is no better than guessing one value for all. The 16 free-energy barriers to a first reaction on metals were 26% off, mostly too low, which misses (rev-vdW-DF2 was 26% off, mostly too low, and misses). The 14 free-energy barriers to a layer's decomposition on metals were 51% off, mostly too high, which misses, and is no better than guessing one value for all (rev-vdW-DF2 was 50% off, and misses). The worst was four times too high, in a perfect layer that left its fragments no free site, and 3 more layers gave no value. The 10 chances that a precursor reacts at a collision were 4.2 decades off, too high in 8, which misses, and is no better than guessing one value for all (rev-vdW-DF2 was 4.0 decades off, too high in 8, and misses). About half of those references are our estimates from the dose that saturates a face, whereas the calculation is for its best site. The 12 chances that H₂ or CH₄ reacts at a collision with a metal were 1.6 decades off, too high in 12, which passes (rev-vdW-DF2 was 1.0 decades off, too high in 10, and passes). The 43 full layers' densities were 27% off, which misses. On metals the outcome was right for 42 of 43 molecules that react on heating, and 18 of 27 that leave whole, which misses. Another 5 of its slowest cases hadn't ended. No rate was checked for a precursor of Mo, Ru or Hf, on a native oxide, or for any precursor on a layer. The SiO₂ slab isn't in its lowest form. The values here count from the slab as it was prepared, unless they say otherwise.", "definitions": "Energies are electronic ones, in eV, with no zero-point term. A binding energy, a top and a reaction energy count from the surface and the molecule apart, and are negative where they lie lower. A reaction's top is its highest saddle, or what stands in for one, and its products may lie higher still. Its barrier is that top above the whole molecule's bound state, as it's given. No barrier was searched between that state and the gas or a path's start, so the desorption barrier is taken as the binding's size. A reaction's values are those of the site where its path was followed, and its product may lie lower at another. A table of the fastest reaction's rates takes each method's own fastest at each temperature. But on a layer each reaction's way in from the gas was followed too, and gives the top where it's the harder step. A layer's loss counts from the intact layer, with any co-reactant apart. It's that of one of the better-held molecules, so a weaker one may go sooner, and the last ones later. A method that has no value for it is given r²SCAN+rVV10's in the fates. Those and the uptakes are a freshly dosed layer's, before any co-reactant. A star marks what is bound to the surface, and ·H a molecule or ligand that has taken up a hydrogen.", "rates": {"about": "Rates are by transition-state theory, from each named method's energies on r²SCAN+rVV10's structures, with a value for each temperature. The spread is the range of the methods' logarithms. rev-vdW-DF2 and optB88-vdW are close kin, so their agreement shows little. Gases are ideal, with their translation, rigid rotation, symmetry number and spin. Calculated vibrations are r²SCAN+rVV10's harmonic ones, of the whole molecule and of the surface's light atoms that it engages. A small imaginary one counts as real, and any under 50 cm⁻¹ is raised to that. Estimated vibrations come from a rule of ours, which turns a gas's rigid motions into soft vibrations and is fitted to calculated ones, so their prefactors are only typical ones. On 919 calculated states, most of them outside that fit, it misses the free energy's thermal part by 12% on average (about 13-fold in a rate at 280 °C), and by far more with bulky ligands, so it's shifted to match a like calculated state where there is one. For a bulky precursor that is bonded or reacting on an insulator's layer, that shift instead comes from fits of ours to how tightly its structure is held, made on about 4,000 calculated states. With each face left out in turn, they miss those states' thermal part by 5% on average (about threefold in a rate at 250 °C). They're less sure in the most crowded states, and at a top that is no saddle. On a conductor's layer the same fits are used, and are less sure, since they were made on insulators. They're corrected there by half of their mean miss on the clean face, for that precursor or else for others. Every site is taken to cover 0.2 nm², to match the calculated one, to ignore its neighbours and to trap each molecule that strikes it while it's empty. Desorption follows from that by detailed balance. “At once” marks a constant over kT/h, about 10¹³ s⁻¹, where this theory fails and no spread is given. A reaction's rate is how fast an unreacted site is converted for good, if that were its only reaction. A product can fall back until its by-product leaves, or until a further step uses it up, which is assumed to take a second. Only the time that a site spends unreacted is counted, so a rate can exceed that step's. A layer's group that leaves as a molecule counts as lost only once it's in the gas. An H atom that splits off an arriving molecule on a metal is assumed not to return. The rate includes the wait for a molecule, so it can't exceed the collisions, and methods that all reach that limit may still differ on the barrier. Tunnelling, other conformers and a weakly bound molecule's free gliding are left out, so the spread isn't the whole error. These are single steps on an ideal face, and not rates of growth.", "celsius": [150, 250, 350], "pressures_Pa": {"precursor": 10, "inhibitor": 100, "co-reactant": 100}}, "surfaces": {"Ru(0001)": {"is": "bare Ru(0001)", "work_function_eV": {"r²SCAN+rVV10": 5.15}}, "SiO₂": {"is": "amorphous SiO₂ with 4.1 OH per nm²", "note": "This is one patch of 1.5 nm² of one glass, whose sites differ from each other and from other patches'. It has strained small rings, and hollows about 5 Å deep.", "its_form_here": "These are the values of another form of the surface, 0.02 eV below the prepared one in r²SCAN+rVV10, to which it relaxed once a molecule was taken off.", "slab's_band_edges_from_the_vacuum_eV": {"r²SCAN+rVV10": {"highest_filled": -7.92, "lowest_empty": -1.73}, "HSE06-D3(BJ)": {"highest_filled": -8.86, "lowest_empty": -1.54}}}}, "precursor_on_the_clean_surfaces": {"Ru(0001)": {"doubts": ["Some of these results are doubtful; see the notes after them."], "whole_molecule": {"shortest_distances_Å": {"its Ru to the face's Ru": 2.38, "its C to the face's Ru": 2.14}, "its_most_stretched_bond": "Ru–C, by 91%", "bader_charge_of_the_bound_molecule_e": -0.54, "binding_energy_eV": {"r²SCAN+rVV10": -3.4, "rev-vdW-DF2": -2.82, "optB88-vdW": -2.79, "spread": "0.61 eV (18%)"}, "vibrations": "calculated", "desorption": {"log10_prefactor_per_second_at_250_C": 18.6, "log10_rate_constant_per_second": {"r²SCAN+rVV10": [-23.3, -15.2, -9.8], "rev-vdW-DF2": [-16.3, -9.6, -5.1], "optB88-vdW": [-16.0, -9.3, -4.9], "spread": [7.3, 5.9, 4.9]}}}, "fastest_reaction_by_r²SCAN+rVV10_at_250_C": {"equation": "Ru(PhEt)(Et-chd) → Ru(PhEt)* + Et-chd*", "doubts": ["Some of these results are doubtful; see the notes after them."], "sort": "scission of its Ru–Et-chd bond", "lengths_at_its_top_Å": {"Ru–C, parting": 2.86}, "bader_charge_of_the_gas's_atoms_at_its_end_e": -0.43, "reaction_energy_eV": {"r²SCAN+rVV10": -4.92, "rev-vdW-DF2": -4.2, "optB88-vdW": -4.24, "spread": "0.72 eV (15%)"}, "vibrations": "calculated", "log10_prefactor_per_second_at_250_C": 14.5, "notes_on_the_results": {"doubts": ["Its saddle is that of one stage of the reaction, and wasn't joined to the reactants and the product, so a higher one may lie on the way.", "On its path the molecule comes near its periodic image, so the values include that contact."]}}, "notes_on_the_results": {"doubts": ["The bound molecule comes within 2.3 Å of its periodic image, so its energy includes that contact.", "The bound molecule has a bond far longer than in the gas (Ru–C, by 91%), so it's only loosely called whole. Its binding, and the barriers that count from it, are those of a molecule that has already opened or partly come apart."]}}}, "inhibitor_on_the_clean_surfaces": {"Ru(0001)": {"whole_molecule": {"shortest_distances_Å": {"its C to the face's Ru": 2.1}, "its_most_stretched_bond": "C–C, by 18%", "bader_charge_of_the_bound_molecule_e": -0.62, "binding_energy_eV": {"r²SCAN+rVV10": -3.57, "rev-vdW-DF2": -3.21, "optB88-vdW": -3.04, "spread": "0.53 eV (15%)"}, "vibrations": "calculated", "desorption": {"log10_prefactor_per_second_at_250_C": 18.8, "log10_rate_constant_per_second": {"r²SCAN+rVV10": [-23.7, -15.5, -10.0], "rev-vdW-DF2": [-19.3, -12.0, -7.1], "optB88-vdW": [-17.3, -10.4, -5.7], "spread": [6.4, 5.1, 4.3]}}}, "fastest_reaction_by_r²SCAN+rVV10_at_250_C": {"equation": "hexyne → C₆H₉* + H*, by C–H scission", "doubts": ["Some of these results are doubtful; see the notes after them."], "sort": "scission of one of its C–H bonds", "lengths_at_its_top_Å": {"C–H, parting": 1.59}, "bader_charge_of_the_gas's_atoms_at_its_end_e": -0.98, "reaction_energy_eV": {"r²SCAN+rVV10": -3.83, "rev-vdW-DF2": -3.44, "optB88-vdW": -3.21, "spread": "0.62 eV (16%)"}, "vibrations": "calculated", "log10_prefactor_per_second_at_250_C": 13.2, "notes_on_the_results": {"doubts": ["By r²SCAN+rVV10 at 250 °C its H could return within a second, so its rate holds only if that H is carried off.", "Its reaction energy is that of a lower form of the product, to which no way was calculated."]}}}}, "inhibitor_layers": {"Ru(0001)": {"form": "a layer of C₆H₉ from hexyne, held by C–Ru bonds (hexyne → C₆H₉* + ½ H₂)", "molecules_in_the_cell": 5, "molecules_per_nm2": 3.2, "height_Å": 4.8, "bonds_to_the_face": {"C–Ru": {"for_each_molecule": 6.4, "mean_Å": 2.18}}, "share_of_the_face_hidden_from_above": 0.94, "widest_opening_from_above_Å": 0.9, "widest_opening_with_one_missing_Å": 1.8, "energy_of_adding_the_first_eV": {"r²SCAN+rVV10": -3.16, "rev-vdW-DF2": -2.88, "optB88-vdW": -2.71, "spread": "0.45 eV (14%)"}, "loss_by_H₂": {"equation": "C₆H₉* + H₂ → hexyne + H*", "doubts": ["Some of these results are doubtful; see the notes after them."], "note": "Its top isn't given, as no sound one was located.", "reaction_energy_with_the_by_product_in_the_gas_eV": {"r²SCAN+rVV10": 1.73, "rev-vdW-DF2": 1.53, "optB88-vdW": 1.47, "spread": "0.26 eV (15%)"}, "vibrations": "calculated", "log10_rate_per_molecule_per_second": {"r²SCAN+rVV10": [-13.5, -7.6, -4.6], "rev-vdW-DF2": [-9.5, -5.5, -3.0], "optB88-vdW": [-8.5, -4.9, -2.5], "spread": [5.0, 2.7, 2.1]}, "notes_on_the_results": {"doubts": ["One of its bonds parts where no saddle was located, so its saddle is that of another stage.", "The layer is crowded, in that its weakest molecule gains 1.7 eV less than a lone one in r²SCAN+rVV10. Any one molecule's loss can relieve that, so a fast loss may only thin the layer."]}}}, "SiO₂": {"form": "a layer of C₆H₁₁ from hexyne, held by C–O bonds, in place of some of the face's H (hexyne + H* → C₆H₁₁*)", "doubts": ["Some of these results are doubtful; see the notes after them."], "molecules_in_the_cell": 5, "molecules_per_nm2": 3.4, "height_Å": 4.4, "bonds_to_the_face": {"C–O": {"for_each_molecule": 1.0, "mean_Å": 1.39}}, "share_of_the_face_hidden_from_above": 0.94, "widest_opening_from_above_Å": 1.2, "widest_opening_with_one_missing_Å": 4.1, "face's_protons_left_in_the_cell": {"O–H": 1}, "energy_of_adding_the_first_eV": {"r²SCAN+rVV10": -1.68, "rev-vdW-DF2": -1.61, "optB88-vdW": -1.79, "HSE06-D3(BJ)": -1.78, "ωB97M-V": -1.64, "spread": "0.18 eV (11%)"}, "notes_on_the_results": {"doubts": ["By r²SCAN+rVV10 this form wouldn't be taken up in 100 s at 100 Pa and then stay for a second, between 100 and 300 °C, so the layer may not form.", "The layer with a hole lies 0.3 eV above the best packing of as many molecules, and one of its face's atoms is 1.6 Å from its place on the clean face. So the hole may be more reactive than a site that was never filled."]}}}, "precursor_on_a_full_layer": {"Ru(0001)": {"cell": "1.57 nm², with 175 atoms in the slab and its layer, 2×2 k-points and a cutoff of 510 eV", "not_searched": ["No attack on the inhibitor was searched, since none of the usual sorts suits it and this precursor."], "whole_molecule": {"shortest_distances_Å": {"its H to an inhibitor's H": 2.05}, "height_of_its_Ru_above_the_undisturbed_layer's_highest_heavy_atom_Å": 2.9, "bader_charge_of_the_bound_molecule_e": 0.01, "binding_energy_eV": {"r²SCAN+rVV10": -0.8, "rev-vdW-DF2": -0.67, "optB88-vdW": -0.96, "spread": "0.29 eV (36%)"}, "vibrations": "estimated", "desorption": {"log10_prefactor_per_second_at_250_C": 19.1, "log10_rate_constant_per_second": {"r²SCAN+rVV10": [10.9, 12.5, "at once"], "rev-vdW-DF2": [12.4, "at once", "at once"], "optB88-vdW": [8.9, 10.9, 12.2], "spread": [3.5, null, null]}}}}, "SiO₂": "It wasn't calculated, since this layer isn't shown to stay at any of these temperatures, by any of the methods."}, "precursor_on_a_layer_with_one_molecule_missing": {"Ru(0001)": {"cell": "1.57 nm², with 160 atoms in the slab and its layer, 2×2 k-points and a cutoff of 510 eV", "not_searched": ["No attack on the inhibitor was searched, since none of the usual sorts suits it and this precursor."], "whole_molecule": {"shortest_distances_Å": {"its H to an inhibitor's H": 2.1}, "height_of_its_Ru_above_the_undisturbed_layer's_highest_heavy_atom_Å": 3.0, "bader_charge_of_the_bound_molecule_e": 0.0, "binding_energy_eV": {"r²SCAN+rVV10": -0.69, "rev-vdW-DF2": -0.58, "optB88-vdW": -0.86, "spread": "0.28 eV (41%)"}, "vibrations": "estimated", "desorption": {"log10_rate_constant_per_second": {"r²SCAN+rVV10": [12.2, "at once", "at once"], "rev-vdW-DF2": ["at once", "at once", "at once"], "optB88-vdW": [10.2, 11.9, 13.1]}}}}, "SiO₂": "It wasn't calculated, since this layer isn't shown to stay at any of these temperatures, by any of the methods."}, "comparison": {"about": "These are calculated steps on ideal slabs, and no forecast of whether or where a film grows, even where the methods agree. A rule that we built on such steps called 22 of 50 published cases of selective deposition rightly (44%), where always saying “no selectivity” gets 25. What follows comes from the same states as the rates above. The precursor's uptake is how often an empty site gains it for at least a second. Where the bound molecule stays that long, every collision is assumed to count, less any that a calculated saddle before that state turns back. Otherwise it's the collisions times the chance of its likeliest reaction that leaves its central atom there. It has a range where a product can fall back or carry that atom off, or where the whole molecule, if it ignored its neighbours, would fill most sites but leaves within a second, as the further step that uses that state up takes a second or no time. Where r²SCAN+rVV10 has a by-product leave within that second, its calculated exit is the further step, and gives no range. By our own criterion the inhibitor stays where a lone molecule takes the layer's form within 100 s at 100 Pa, and then can't return to the gas within a second. A form that loses an H to a metal, or an acidic one to a bare metallic nitride's N or a metal's adsorbed O (whose hop to the metal is assumed), stays instead unless it's over 0.2 eV uphill in free energy, with that H adsorbed or gone as H₂ at 0.1 Pa, and always where we lack the H's energy. The layer is then taken to be complete, unless heat removes one of its molecules, or takes one over the top of a scission on a metal (other than a β hydrogen's), within a second, which may only thin it, and the precursor then has no rate. Nor has it where a form that wouldn't last crosses such a top, or loses one of two fragments other than H, sooner than it returns to the gas. Otherwise, where no form stays the surface is taken to be clean, though a few molecules may still break there, and where only another form does, whose layer wasn't calculated, the precursor has no rate. A layer is full by our own cut-off on what a further molecule gains, and a missing molecule's site is as it was before the inhibitor came. Further bonds, cross-links and reactions of a molecule's leftover ligands are left out, and only a few sorts of loss were searched. A form that has given off a by-product is assumed not to return, though on a hydroxylated oxide it might, by taking a neighbouring OH's proton.", "the_inhibitor's_fate": {"Ru(0001)": {"note": "These leave out its decomposition, which has no calculated rate.", "r²SCAN+rVV10": ["stays unless it decomposes", "stays unless it decomposes", "stays unless it decomposes"], "rev-vdW-DF2": ["stays unless it decomposes", "stays unless it decomposes", "stays unless it decomposes"], "optB88-vdW": ["stays unless it decomposes", "stays unless it decomposes", "stays unless it decomposes"]}, "SiO₂": {"r²SCAN+rVV10": ["reacts too slowly to stay", "reacts too slowly to stay", "reacts too slowly to stay"], "rev-vdW-DF2": ["reacts too slowly to stay", "reacts too slowly to stay", "reacts too slowly to stay"], "optB88-vdW": ["reacts too slowly to stay", "reacts too slowly to stay", "reacts too slowly to stay"], "HSE06-D3(BJ)": ["reacts too slowly to stay", "reacts too slowly to stay", "reacts too slowly to stay"], "ωB97M-V": ["reacts too slowly to stay", "reacts too slowly to stay", "reacts too slowly to stay"]}}, "log10_of_the_precursor's_uptake_on_Ru(0001)_over_that_on_SiO₂": {"without the inhibitor": {"r²SCAN+rVV10": ["0.0 to 4.4", "0.2 to 7.4", "0.9 to 8.5"], "rev-vdW-DF2": ["0.5 to 6.6", "1.4 to 9.2", "2.1 to 9.3"], "optB88-vdW": [0.9, "0.0 to 4.6", "0.0 to 5.8"], "spread": [5.7, 4.6, 3.5]}}, "at_250_C": {"the inhibitor": "By r²SCAN+rVV10, on Ru(0001) the inhibitor stays unless it decomposes, and on SiO₂ it reacts too slowly to stay. On Ru(0001) one more molecule would still lower the free energy, by about 0.1 eV, so a real layer may be denser, and may block better. On Ru(0001) no rate is given for the layer's loss by heat. The film's own surface is like Ru(0001), so in this model further doses of the inhibitor would fare on the film as they do there.", "without the inhibitor": "By r²SCAN+rVV10, on Ru(0001) the precursor binds by 3.4 eV and stays, and is assumed to be taken up at every collision, which is an upper limit, as any barrier on its way in is left out. On Ru(0001) its bound state already has a bond far longer than in the gas, and so is partly reacted. On SiO₂ the precursor is taken up by reacting (O–H* + Ru(PhEt)(Et-chd) → O–Ru(PhEt)(Et-chd·H)*), at very roughly 10^-3 s⁻¹, or at very roughly 10^4 s⁻¹ if that product, which can fall back, is used up at once. On SiO₂ the top is approximate, so the rate is rough. On SiO₂ part of that reaction's way has no calculated top, so the rate may be too high. On SiO₂ that reaction may have an easier way than the one that is given, so the rate may be too low. Its calculated uptake is left undecided between the two by r²SCAN+rVV10 and optB88-vdW, but at least tenfold faster on Ru(0001) by rev-vdW-DF2."}}, "run_times": {"about": "Measured hours of all the calculations that this pair draws on, most of which other records share. A card is a GPU.", "programs": ["dft", "dft", "PET-MAD-S 1.6.0", "dft-python", "simple-dftd3 1.7"], "r²SCAN+rVV10": {"core_hours": 1545.13, "card_hours": 2.21}, "rev-vdW-DF2": {"core_hours": 124.12}, "optB88-vdW": {"core_hours": 136.6}, "HSE06-D3(BJ)": {"core_hours": 0.18, "card_hours": 0.22}, "ωB97M-V": {"core_hours": 0.7, "card_hours": 0.52}, "searches, and other runs": {"core_hours": 577.6, "card_hours": 0.26}}}